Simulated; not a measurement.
{"formula": "SrYMn2O6", "space_group": "Pmn2_1", "property": "Bader charges", "method": {"name": "r²SCAN+U (U = 1.7 eV on Mn), with Bader's analysis of the density", "program": "our DFT code", "known_error": "In our tests on over 100 crystals, our DFT code's and VASP's mean charges of an element differed by 0.01 e in the median, and by about 0.3 e at most, in perchlorates, where our DFT code's match a calculation with all the electrons."}, "notes": ["A Bader charge is not an oxidation state: in a salt it's usually smaller, and in an alloy it also counts how the atoms share the space.", "Our own script averages the atoms' charges, and gives any maximum of the density on a bond between two like atoms of a non-metal or metalloid to those atoms.", "Electrons between the atoms, as in an electride, count as an atom's unless the density has a maximum there.", "The remaining notes are on the crystal's structure and ground state.", "r²SCAN+U can choose the wrong magnetic order, or give one to a crystal that really has none."], "caution": "The crystal's structure or ground state is in some doubt; see the notes after the results.", "structure": {"cell": {"a": 7.58, "b": 5.478, "c": 5.386}, "sites": [["Sr", "2a", 0, 0.2245, 0], ["Y", "2a", 0, 0.6951, 0.4818], ["Mn", "4b", 0.2494, 0.7552, 0.9961], ["O", "2a", 0, 0.2766, 0.5505], ["O", "2a", 0, 0.7607, 0.9032], ["O", "4b", 0.2044, 0.9552, 0.2933], ["O", "4b", 0.2163, 0.4799, 0.2255]], "relaxed_in": "r²SCAN+U (U = 1.7 eV on Mn)", "starting_structure": "a guess, made by putting other elements into another crystal's structure, and relaxing or resizing it with learned potentials"}, "values": {"mean_charges_e": {"Sr": 1.61, "Y": 2.25, "Mn": 1.9, "O": -1.28}, "mean_basin_volumes_Å3": {"Sr": 14.5, "Y": 12.4, "Mn": 7.1, "O": 11.8}}, "ground_state": {"method": "r²SCAN+U", "program": "our DFT code", "energy_above_hull_meV_per_atom": 22, "magnetic_order": "ferromagnetic"}, "notes_on_the_results": {"notes": ["The remaining notes are on the crystal's structure and ground state.", "The crystal comes out as a metal with its U, which suits insulators: a U favours moments, and an order of charges or orbitals that would open a gap can be missed."]}, "run_times": {"this_property": ["Our DFT code, r²SCAN+U single point with Bader charges (20 atoms, 392 k-points, spin-polarised): 61 s on 16 vCPUs (AMD EPYC)."]}}